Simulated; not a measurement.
{"formula": "Zr3SiO8", "space_group": "I-42m", "property": "point defect", "of": {"defect": "Zr on Si's site"}, "method": {"name": "HSE06 supercell at one k-point, with the atoms held where r²SCAN left them after a search in PBEsol, and corrected for its size", "program": "VASP 6.6.1, with our DFT code for the band gap and the permittivities, and pydefect 0.10.1 for the correction", "known_error": "This sort of defect wasn't checked systematically, but donors' levels deeper than 0.1 eV were 0.3 eV from measured ones on average, and anion vacancies' 0.5 eV."}, "notes": ["Charges from +4 to −2 were calculated, in a supercell of 96 atoms whose images lie 9.9 Å apart. There, at one mean-value k-point, away from Γ, VASP relaxed 18 defect structures with PBEsol, and then, with r²SCAN, the best at each charge that the defect held. A relaxation stops, often at its first step in the second functional, once it is predicted to gain under 4 meV more in the first or 8 meV in the second, and that gain is counted. One that runs out of steps may have up to 50 meV left. The size correction (after Kumagai and Oba) uses a static permittivity of 16 to 24 by axis.", "Where Zr has a partly filled d or f shell, its levels are less sure, since its structures and spins are r²SCAN's, and a hybrid too can misplace such a shell.", "An electron that might trap itself beside it wasn't sought. This Zr has no valence electron left to give once the defect's charge is 0, so at +2 the further holes are on the host's atoms, some of which may have formed a new bond. Only the nearest neighbours are listed, so longer bonds may be left out.", "The remaining notes are on the crystal's structure and ground state.", "The gap in r²SCAN is typically 20 to 30% too narrow, by our tests."], "caution": "Some of these results are doubtful; see the notes after them.", "values": {"host_band_gap_eV": 5.66, "stable_charges": null, "transition_levels": [{"charges": "+2/0", "above_valence_band_eV": null, "below_conduction_band_eV": null}]}, "structure": {"cell": {"a": 4.966, "c": 10.455}, "sites": [["Zr", "2a", 0, 0, 0], ["Zr", "4d", 0, 0.5, 0.25], ["Si", "2b", 0, 0, 0.5], ["O", "8i", 0.1893, 0.1893, 0.1613], ["O", "8i", 0.201, 0.201, 0.4161]], "relaxed_in": "r²SCAN", "starting_structure": "a calculated one from the Open Quantum Materials Database"}, "ground_state": {"method": "r²SCAN", "program": "our DFT code", "energy_above_hull_meV_per_atom": 47, "magnetic_order": "none"}, "notes_on_the_results": {"notes": ["VASP then ran HSE06 on three of the defect's structures and on the perfect cell, with the atoms held. Those are the states that were stable in r²SCAN or might become so, and the hybrid hasn't tested any other charge. The valence-band top is the perfect cell's highest level, moved by r²SCAN's step from its k-point to the true top, and the gap of 5.7 eV is HSE06's by our DFT code.", "The study in r²SCAN has these doubts. A hole traps itself beside it by 0.52 eV, and in the perfect crystal by 0.48 eV, so the defect hardly binds it, and the energy and levels at a charge of +1 aren't counted. Whether a charge more positive than 0 is stable isn't known, since that turns on an energy that this method can't give. The hybrid ran only on its structures, so a level beside a charge of +1 isn't settled here either.", "As the Fermi level rises through the gap, the defect's charge seems to go from +2 to 0. (+2/0) isn't settled, and came out 0.42 eV above the valence-band top and 5.24 eV below the conduction-band bottom. It takes more than one electron at once, but there the charge +1 lies 0.09 eV higher, so near that a negative U isn't shown. No negative state was found to be stable in the gap.", "Counting from the valence-band top, the study from r²SCAN's energies, in the same gap, has (+2/+1) unsettled at 0.19 eV; (+1/0) at 0.52 eV. That study's energy at a charge of +1 isn't plain r²SCAN's, whose self-interaction tends to spread a carrier. The trapped hole's energy is taken from its orbital, as calculated in the same structure without that carrier. Not all of that study's levels are settled.", "At a charge of 0, it has 4 O at 1.99 Å, where Si had 4 O at 1.66 Å. At a charge of +2, it has 6 O at 1.93 to 2.19 Å, where Si had 4 O at 1.66 Å, and lies 0.3 Å off the site, and 2 O atoms have moved 0.9 Å off their sites.", "At a charge of +2, HSE06 leaves a force of 0.7 eV/Å, net of any in the perfect cell, on an atom, so that state might gain up to some tenths of an eV by relaxing. With self-interaction taken out, the study in r²SCAN traps a hole 0.52 eV from the valence-band top, at a charge of +1. Methods can differ by half an eV or more on such a carrier, even on one structure.", "HSE06 often makes so wide a gap too narrow, by a few tenths of an eV or, in the widest, by over 2 eV, so levels may lie further from one edge or both than is given, and one just inside the true gap may be missed."]}, "run_times": {"this_property": ["Our DFT code, r²SCAN single point (12 atoms, 75 k-points): 5 s on 4 vCPUs (Intel Xeon 6975P-C).", "Our DFT code, HSE06 single point with band energies (12 atoms, 75 k-points, bands at 4 k-points): 84 s on 16 vCPUs (AMD EPYC).", "Our DFT code, r²SCAN single point with band energies (12 atoms, 147 k-points, bands at 4 k-points): 6 s on 4 vCPUs (Intel Xeon 6975P-C).", "Our DFT code, r²SCAN DFPT Γ-point phonons, permittivity and Born charges with their ground state (12 atoms, 75 k-points, further k-points of its own for the field's response): 13 s on 16 vCPUs (AMD EPYC).", "pydefect, finite-size charge corrections, 23 runs: 2 to 3 s each on 4 vCPUs, summing to 67 s.", "Its runs, timed or not, include those on the perfect crystal, and the semilocal search for the defect's structures."]}}